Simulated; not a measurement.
{"material": "amorphous Si₆₉Al₁₆Ti₁₅ oxide", "family": "silicate glasses and oxynitrides", "design": {"base": "Si", "second": "Al", "second_percent": 16, "third": "Ti", "third_percent": 15, "fourth": null, "fourth_percent": 0, "nitrogen": 0}, "nominal_atomic_percent": {"Al": 5.48, "O": 65.75, "Si": 23.63, "Ti": 5.14}, "method": "One cell of this glass, which learned potentials quenched from the melt and DFT then relaxed. One cell's values scatter about the glass's. Springs kept the hot anions from pairing. So fast a quench leaves more disorder than a real glass has, and the composition may really crystallise or unmix. VASP then calculated the cells in r²SCAN+rVV10 at one k-point, without spin. A cell counts as relaxed if no force is over 0.15 eV/Å. A learned potential proposes how the ions follow a strain or a field, and directions in which it slides are pinned. That can leave one cell's modulus a fifth too high. The moduli are Voigt's averages, an upper bound. Neighbours are counted within 1.32 times the cation's usual distance to its three nearest anions, and their means are over the cations. The mean bond length averages each kind of bond's median. The formation energy is from the elements' crystals and molecules, whose runs had their own cutoff and k-meshes, with no correction. The electrons' responses are plain r²SCAN's. The spectrum is of independent electrons on a finer mesh, with the empty bands raised by HSE06's shift. Tauc's line is fitted where α is 30,000 to 100,000 per cm, and no gap is given where it ends well below the cells' lowest transitions. The index is at 633 nm, from ε∞ in a finite field, with that spectrum's dispersion.", "check_against_measurements": {"summary": "Against measurements on dense films and bulk glasses of oxides and oxynitrides, this method's mean error, and its root-mean-square error in a change, were: density 1% low and 5% (45 cases); Young's modulus 18% low and 21% (29 cases); index 1% high and 3% (34 cases); dielectric constant κ 3% low and 37% (76 cases); Tauc gap 13% low and 23% (31 cases, and 1 with no value). Over amorphous materials of all sorts, they were 1% high and 2% for 50 bond lengths, and 1% high and 13% for 53 coordination numbers. No formation energy or thermal conductivity was compared.", "properties": {"density": {"bar": "met", "least_change_taken_as_resolved": "12%"}, "Young's modulus": {"bar": "missed, with an error in a change of 21% (23% among films), against a bar of 11% and 64% for predicting no change", "least_change_taken_as_resolved": "26%"}, "refractive index": {"bar": "missed, with an error in a change of 4.1% among films, against a bar of 3.5% and 19% for predicting no change", "least_change_taken_as_resolved": "7%"}, "dielectric constant κ": {"bar": "missed, with an error in a change of 37% (45% among films), against a bar of 15% and 90% for predicting no change", "least_change_taken_as_resolved": "57%"}, "Tauc gap": {"bar": "missed, with an error in a change of 23%, against a bar of 9% and 39% for predicting no change", "least_change_taken_as_resolved": "26%"}, "mean bond length": {"bar": "missed, with an error in a change of 2.7% among films, against a bar of 2% and 22% for predicting no change", "least_change_taken_as_resolved": "4%"}, "mean coordination number": {"bar": "missed, with an error in a change of 13% (15% among films), against a bar of 10% and 69% for predicting no change", "least_change_taken_as_resolved": "17%"}}}, "atoms_in_the_cell": {"Al": 6, "O": 67, "Si": 24, "Ti": 5}, "density_g_per_cm3": 2.547, "youngs_modulus_gpa": 78.452, "mean_coordination": 4.2, "mean_bond_length_angstrom": 1.681, "formation_energy_ev_per_atom": -3.024, "static_dielectric_constant": 5.867, "refractive_index": 1.601, "tauc_gap_ev": 5.182, "bulk_modulus_gpa": 54.323, "shear_modulus_gpa": 31.149, "electronic_dielectric_constant": 2.514, "hse06_gap_between_levels_at_gamma_ev": 4.769, "failures": [], "structure_from_the_learned_potential": {"cubic_cell_side_angstrom": 11.189, "positions_angstrom": {"Al": [[10.308, 9.855, 10.52], [6.528, 4.922, 2.611], [9.187, 8.963, 1.472], [7.492, 10.688, 0.297], [7.118, 1.538, 8.639], [6.699, 10.219, 3.363]], "O": [[8.151, 5.15, 2.185], [0.206, 8.086, 4.61], [10.672, 4.845, 2.351], [9.494, 4.506, 7.493], [5.547, 7.019, 0.62], [9.594, 9.653, 6.094], [2.895, 3.691, 5.495], [4.049, 0.27, 10.585], [2.558, 1.11, 5.399], [3.371, 5.475, 0.181], [0.91, 6.165, 0.362], [6.627, 0.873, 10.24], [6.519, 3.167, 8.367], [6.195, 3.275, 3.52], [5.501, 4.514, 1.315], [1.586, 1.082, 10.478], [0.659, 2.823, 3.703], [5.139, 7.844, 5.698], [8.527, 0.862, 0.754], [10.487, 10.355, 1.197], [8.837, 6.979, 8.409], [3.011, 8.531, 5.042], [2.852, 0.736, 8.184], [8.811, 1.779, 8.063], [9.588, 6.168, 4.233], [4.663, 2.704, 10.098], [7.458, 8.999, 7.497], [6.098, 0.692, 3.535], [10.246, 11.123, 9.378], [0.21, 0.321, 4.852], [7.604, 4.452, 5.491], [10.762, 6.586, 6.622], [1.499, 3.618, 11.158], [7.853, 7.776, 5.235], [4.182, 8.437, 10.191], [7.273, 2.13, 5.78], [8.661, 9.419, 10.984], [6.121, 6.103, 3.808], [5.427, 1.667, 1.244], [10.727, 2.538, 9.723], [0.188, 1.405, 7.473], [6.672, 7.879, 9.664], [5.49, 5.161, 9.897], [11.037, 8.323, 10.426], [2.034, 4.653, 2.317], [10.995, 5.888, 9.2], [5.277, 4.628, 5.752], [7.289, 10.31, 5.115], [6.045, 9.708, 0.331], [3.824, 2.185, 3.298], [9.787, 1.108, 3.088], [1.968, 7.24, 9.381], [6.315, 0.417, 7.561], [3.455, 8.455, 7.688], [4.974, 2.186, 5.559], [4.004, 4.085, 7.959], [7.923, 9.897, 2.229], [9.935, 2.544, 5.352], [3.176, 6.112, 6.435], [6.529, 6.468, 7.351], [5.272, 9.209, 3.35], [9.598, 7.375, 1.911], [1.17, 9.947, 6.781], [2.163, 9.879, 9.594], [11.043, 1.796, 1.021], [4.673, 10.507, 5.564], [0.826, 5.415, 4.556]], "Si": [[7.323, 7.541, 8.26], [3.591, 7.648, 6.326], [10.009, 5.985, 7.938], [2.933, 8.497, 9.225], [3.453, 2.297, 4.879], [4.981, 5.544, 0.217], [10.772, 1.703, 4.226], [5.203, 3.824, 9.044], [5.173, 1.385, 10.859], [9.464, 5.923, 2.608], [0.629, 2.309, 10.901], [4.529, 9.118, 4.736], [2.691, 0.215, 9.717], [3.803, 4.629, 6.461], [5.369, 1.939, 2.818], [5.651, 8.324, 10.832], [9.923, 0.735, 1.51], [1.952, 4.98, 0.722], [0.583, 6.937, 10.168], [8.062, 9.164, 6.021], [0.743, 4.411, 3.27], [10.948, 6.562, 5.015], [10.302, 1.369, 8.685], [6.291, 3.375, 5.25]], "Ti": [[6.043, 0.491, 5.863], [1.64, 0.521, 6.849], [8.759, 3.208, 6.493], [6.716, 6.36, 5.453], [0.049, 9.714, 5.413]]}}, "structure_relaxed_by_dft": {"cubic_cell_side_angstrom": 11.186, "positions_angstrom": {"Al": [[10.302, 9.85, 10.505], [6.527, 4.911, 2.623], [9.187, 8.962, 1.472], [7.49, 10.698, 0.264], [7.113, 1.534, 8.616], [6.708, 10.22, 3.373]], "O": [[8.136, 5.146, 2.161], [0.184, 8.09, 4.591], [10.662, 4.827, 2.339], [9.503, 4.486, 7.497], [5.54, 7.018, 0.649], [9.588, 9.661, 6.13], [2.886, 3.687, 5.508], [4.059, 0.281, 10.582], [2.525, 1.11, 5.362], [3.381, 5.471, 0.174], [0.923, 6.186, 0.361], [6.637, 0.87, 10.227], [6.519, 3.165, 8.356], [6.203, 3.275, 3.533], [5.498, 4.501, 1.327], [1.598, 1.118, 10.422], [0.663, 2.818, 3.705], [5.142, 7.851, 5.7], [8.516, 0.863, 0.743], [10.484, 10.356, 1.179], [8.821, 6.944, 8.412], [3.002, 8.519, 5.039], [2.892, 0.727, 8.155], [8.805, 1.768, 8.046], [9.566, 6.16, 4.213], [4.682, 2.716, 10.111], [7.447, 8.992, 7.53], [6.101, 0.692, 3.553], [10.24, 11.122, 9.369], [0.186, 0.302, 4.822], [7.596, 4.445, 5.511], [10.734, 6.587, 6.607], [1.487, 3.642, 11.133], [7.858, 7.76, 5.277], [4.197, 8.444, 10.196], [7.255, 2.123, 5.804], [8.654, 9.422, 10.978], [6.12, 6.085, 3.825], [5.457, 1.653, 1.249], [10.709, 2.547, 9.703], [0.198, 1.393, 7.46], [6.683, 7.864, 9.699], [5.516, 5.166, 9.909], [11.031, 8.322, 10.389], [2.032, 4.651, 2.31], [11.017, 5.885, 9.179], [5.269, 4.622, 5.77], [7.27, 10.297, 5.141], [6.053, 9.712, 0.36], [3.835, 2.198, 3.294], [9.77, 1.134, 3.065], [1.986, 7.247, 9.375], [6.304, 0.392, 7.573], [3.473, 8.475, 7.688], [4.959, 2.179, 5.564], [4.004, 4.096, 7.979], [7.955, 9.886, 2.271], [9.918, 2.522, 5.349], [3.177, 6.118, 6.454], [6.501, 6.461, 7.373], [5.284, 9.209, 3.357], [9.608, 7.366, 1.883], [1.167, 9.943, 6.771], [2.176, 9.89, 9.591], [11.047, 1.792, 0.995], [4.633, 10.518, 5.556], [0.814, 5.418, 4.548]], "Si": [[7.313, 7.526, 8.283], [3.594, 7.653, 6.332], [10.01, 5.975, 7.933], [2.951, 8.507, 9.224], [3.441, 2.296, 4.874], [4.988, 5.541, 0.23], [10.761, 1.7, 4.213], [5.215, 3.835, 9.048], [5.189, 1.389, 10.86], [9.456, 5.916, 2.583], [0.627, 2.326, 10.874], [4.517, 9.12, 4.731], [2.708, 0.23, 9.697], [3.792, 4.63, 6.476], [5.382, 1.941, 2.822], [5.655, 8.323, 10.858], [9.921, 0.743, 1.492], [1.955, 4.989, 0.715], [0.595, 6.94, 10.152], [8.057, 9.161, 6.053], [0.74, 4.406, 3.263], [10.924, 6.565, 4.998], [10.299, 1.369, 8.667], [6.28, 3.37, 5.266]], "Ti": [[6.023, 0.478, 5.872], [1.655, 0.513, 6.841], [8.755, 3.199, 6.497], [6.702, 6.359, 5.476], [0.035, 9.712, 5.409]]}}, "run_times": ["melt and quench on the learned potential PET-MAD-S 1.6 (with VASP's single points, to correct its pressure), 6 runs (100 to 102 atoms): 3,544 to 5,283 s each on 4 vCPUs (Intel Xeon).", "r²SCAN+rVV10 relaxation in VASP, 6 runs (100 to 102 atoms): 348 to 1,664 s each on 16 vCPUs (AMD EPYC, Intel Xeon).", "r²SCAN response to a field in VASP, 4 runs (100 to 102 atoms): 905 to 2,235 s each on 16 vCPUs (AMD EPYC, Intel Xeon).", "r²SCAN response to a field in VASP (again, by damped steps, as the Born charges had missed their sum rule), 4 runs (100 to 102 atoms): 2,521 to 3,232 s each on 16 vCPUs (AMD EPYC).", "r²SCAN+rVV10 force constants in VASP, 4 runs (100 to 102 atoms): 647 to 859 s each on 16 vCPUs (AMD EPYC, Intel Xeon).", "r²SCAN+rVV10 elastic constants in VASP, 6 runs (100 to 102 atoms): 823 to 2,060 s each on 16 vCPUs (AMD EPYC, Intel Xeon).", "HSE06 levels in VASP, 4 runs (100 to 102 atoms): 133 to 216 s each on 16 vCPUs (AMD EPYC, Intel Xeon).", "r²SCAN optical spectrum in VASP, 4 runs (100 to 102 atoms): 474 to 1,013 s each on 16 vCPUs (AMD EPYC, Intel Xeon)."]}